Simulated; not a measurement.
{"formula": "LaNbO4", "space_group": "Cmc2_1", "property": "electric field gradients and quadrupole couplings", "method": {"name": "r²SCAN", "program": "dft", "known_error": "In our tests on 74 crystals, 83 quadrupole couplings of various elements lay typically 10% from the measured ones, and within 25% four times in five, though small ones can be far off."}, "notes": ["The gradients are for atoms at rest. Vzz is the tensor's principal value of largest size. A coupling is the size of eQVzz/h, for the isotope's tabulated quadrupole moment Q (Stone, IAEA, INDC(NDS)-0833, 2021). A site's number counts its element's sites in the structure's order.", "The remaining notes are on the crystal's structure and ground state.", "In a wide-gap oxide of Ti, V, Nb, Ta, Mo or W, the gap in r²SCAN is typically 0 to 15% below the measured edge of absorption, by our tests."], "caution": "Some of these results are doubtful; see the notes after them.", "values": {"sites": {"La": {"Vzz_1e21_V_per_m2": 20.2, "asymmetry": 0.06, "isotope": "139La", "quadrupole_coupling_size_MHz": 100, "highest_NQR_line_MHz": 21.5}, "Nb": {"Vzz_1e21_V_per_m2": -5.74, "asymmetry": 0.51, "Vzz_axis": "towards a neighbouring O", "isotope": "93Nb", "quadrupole_coupling_size_MHz": 44.4, "highest_NQR_line_MHz": 7.25}, "O1": {"Vzz_1e21_V_per_m2": 1.98, "asymmetry": 0.81, "isotope": "17O", "quadrupole_coupling_size_MHz": 1.23, "highest_NQR_line_MHz": 0.334}, "O2": {"Vzz_1e21_V_per_m2": -0.99, "asymmetry": 0.43, "isotope": "17O", "quadrupole_coupling_size_MHz": 0.611, "highest_NQR_line_MHz": 0.177}, "O3": {"Vzz_1e21_V_per_m2": -0.85, "asymmetry": 0.12, "isotope": "17O", "quadrupole_coupling_size_MHz": 0.525, "highest_NQR_line_MHz": 0.157}, "O4": {"Vzz_1e21_V_per_m2": -1.62, "asymmetry": 0.93, "isotope": "17O", "quadrupole_coupling_size_MHz": 1.0, "highest_NQR_line_MHz": 0.269}}}, "measured": ["Measured on LaNbO4 (C2/c): field gradient asymmetry 0.44 (for La, by nuclear magnetic resonance, on a powder).", "Measured on LaNbO4 (C2/c): quadrupole coupling 36 MHz (for La, for ¹³⁹La, by nuclear magnetic resonance, on a powder)."], "structure": {"cell": {"a": 3.947, "b": 14.639, "c": 5.682}, "sites": [["La", "4a", 0, 0.1702, 0], ["Nb", "4a", 0, 0.4148, 0.0497], ["O", "4a", 0, 0.0861, 0.5923], ["O", "4a", 0, 0.2998, 0.2585], ["O", "4a", 0, 0.3377, 0.7868], ["O", "4a", 0, 0.4682, 0.4037]], "relaxed_in": "r²SCAN", "starting_structure": "a calculated one from the Alexandria database"}, "ground_state": {"method": "r²SCAN", "program": "dft", "energy_above_hull_meV_per_atom": 33, "magnetic_order": "none"}, "notes_on_the_results": {"notes": ["By Löwdin's projections, Nb's d orbitals hold 3.04 electrons, and dxy + dx²−y² − (dxz + dyz)/2 − dz² is −0.04, with z along the axis of Vzz. These counts move charge from anions to cations, so they compare only between sites with like neighbours, and to about 0.03 electron. A positive imbalance makes Vzz more positive, but uneven p orbitals, which aren't counted, often outweigh it.", "Where the asymmetry is near 1, Vzz's sign and axis say little.", "The remaining notes are on the crystal's structure and ground state.", "The crystal lies 33 meV per atom above another structure of this formula, a measured one (COD 1525401) in space group C2/c."]}, "run_times": {"this_property": ["r²SCAN single point with electric field gradients (12 atoms, 240 k-points): 18 s on 4 vCPUs (AMD EPYC).", "r²SCAN single point (12 atoms, 240 k-points): 25 s on 4 vCPUs (AMD EPYC).", "Together these used 2.9 vCPU-minutes."]}}